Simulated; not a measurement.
{"material": "amorphous Ge₄₀As₂₂Se₃₈", "nominal_atomic_percent": {"As": 22.0, "Ge": 40.0, "Se": 38.0}, "how_its_cells_were_made": "A learned potential (a NEP) cooled 6 melts of about 100 atoms (starting temperature 1200 K) at 0.7 K/ps, under 0.3 GPa, and another, PET-MAD, annealed them. VASP, in r²SCAN+rVV10 without spin, then relaxed each glass's atoms and volume at 0 K. The melts were cooled under a load, which was chosen to bring six trial glasses near their measured densities. So fast a quench leaves more disorder than a real glass has, and the composition may really crystallise or unmix.", "cell": "Number 3 of 6. One cell's values scatter about the glass's.", "atoms_in_the_cell": {"As": 22, "Ge": 40, "Se": 38}, "structure": {"method": "A learned potential's quench, last relaxed in r²SCAN+rVV10 by our DFT code.", "cubic_cell_side_angstrom": 13.744, "positions_angstrom": {"As": [[11.04, 8.42, 8.73], [8.65, 7.56, 8.42], [10.28, 9.4, 12.88], [5.2, 3.19, 4.81], [11.65, 13.13, 4.83], [3.72, 5.41, 10.21], [8.04, 7.93, 10.81], [12.74, 0.74, 6.54], [4.72, 6.22, 7.9], [12.15, 7.89, 12.19], [10.98, 2.43, 9.84], [13.06, 2.76, 2.89], [10.87, 5.89, 11.36], [1.28, 8.13, 8.39], [4.81, 0.43, 2.57], [9.91, 7.94, 5.31], [0.47, 0.52, 2.91], [10.66, 10.84, 10.89], [3.0, 3.67, 3.74], [2.1, 3.94, 7.59], [12.41, 6.71, 7.66], [12.99, 2.94, 5.34]], "Ge": [[3.78, 12.06, 1.91], [13.35, 8.96, 3.69], [11.09, 6.11, 1.92], [4.5, 3.9, 7.08], [6.76, 11.45, 11.95], [6.86, 4.81, 9.85], [8.59, 4.24, 13.29], [7.5, 7.46, 5.78], [11.89, 10.62, 0.55], [5.7, 0.61, 13.42], [8.28, 10.33, 10.41], [6.95, 5.52, 2.01], [2.66, 1.63, 2.36], [10.62, 1.37, 7.61], [8.4, 0.5, 12.88], [10.97, 9.71, 6.58], [3.72, 2.87, 10.25], [3.68, 13.4, 8.32], [2.39, 6.4, 7.03], [12.78, 5.51, 9.8], [11.05, 5.7, 5.72], [7.77, 11.98, 4.9], [9.87, 8.17, 2.85], [10.41, 13.11, 11.86], [2.67, 9.84, 11.21], [1.43, 6.5, 10.23], [9.93, 11.96, 6.21], [1.7, 9.36, 2.03], [3.19, 9.72, 8.79], [3.82, 5.95, 13.01], [4.47, 10.77, 12.64], [5.58, 8.97, 8.17], [7.04, 9.58, 4.42], [4.76, 0.76, 5.0], [2.31, 2.62, 0.1], [0.6, 10.94, 0.2], [4.69, 7.07, 4.58], [1.66, 2.74, 5.56], [9.96, 1.03, 4.18], [0.09, 13.45, 0.6]], "Se": [[4.65, 9.53, 4.47], [12.11, 0.42, 10.58], [1.94, 11.67, 8.18], [13.15, 3.25, 9.21], [7.47, 3.22, 1.4], [8.24, 13.51, 3.1], [2.22, 6.97, 4.76], [6.11, 13.08, 6.33], [4.48, 2.76, 12.63], [5.73, 2.61, 8.78], [0.63, 11.04, 11.54], [7.8, 9.12, 2.18], [6.57, 13.69, 11.06], [9.6, 13.08, 8.27], [4.69, 9.97, 1.18], [7.27, 10.83, 8.32], [1.96, 11.5, 3.27], [12.87, 7.3, 0.63], [13.27, 9.93, 5.91], [7.91, 6.47, 0.02], [11.32, 10.22, 2.87], [4.72, 6.26, 2.11], [2.32, 1.01, 9.9], [1.67, 4.88, 13.67], [11.34, 13.05, 0.5], [8.85, 5.15, 8.33], [9.22, 2.43, 5.98], [12.72, 6.52, 3.82], [11.03, 4.17, 13.04], [2.54, 0.46, 5.98], [7.83, 12.0, 0.23], [7.82, 3.1, 11.38], [2.01, 7.76, 12.29], [0.44, 1.55, 12.84], [8.09, 5.62, 4.05], [3.45, 12.92, 13.33], [10.73, 2.47, 2.43], [5.66, 8.19, 10.6]]}}, "density": {"method": "The volume that VASP's r²SCAN+rVV10 gave after the learned potential's quench.", "known_error": "It was about 4% under the measured density in 32 chalcogenide glasses and films.", "g_per_cm3": 4.83}, "thermal_conductivity": {"method": "Calculated by the harmonic theory of Allen and Feldman, in r²SCAN+rVV10 without spin, by our plane-wave PAW DFT code. That relaxed the cell's atoms again at its volume, to 0.003 eV/Å, and found its force constants by perturbation theory, at 300 eV and Γ. They were interpolated to 4×4×4 wavevectors, with the long-ranged forces of the Born charges. A mode's diffusivity sums its couplings to the others by the heat flux, and we gave that sum's delta function a Gaussian's standard deviation of 0.45 meV, which is four spacings of the lower half of the modes. The modes have Bose–Einstein statistics, and the structure is frozen at every temperature. Anharmonicity, the long free paths of sound waves, any electrons' heat and a film's interfaces are left out.", "known_error": "It usually reads low, and it failed its check on changes. For about 35 chalcogenide glasses and films at room temperature, it gave a median of about 0.75 of the measured value, and 0.6 to 1.15 for eight in ten. Most bulk selenides read about 0.7, as did Ge₂Sb₂Te₅, the best-measured film, while one laboratory's films and two Te-rich glasses mostly read high. It followed the changes among bulk Ge–Ga–Se glasses, but among like tellurides it did worse than assuming none. Other temperatures are unchecked, and many such glasses soften or crystallise below 600 K.", "at_300_k_w_per_m_k": 0.205, "along_x_y_and_z_at_300_k_w_per_m_k": [0.197, 0.208, 0.21], "by_temperature_w_per_m_k": {"100 K": 0.181, "150 K": 0.194, "200 K": 0.2, "250 K": 0.203, "300 K": 0.205, "400 K": 0.207, "500 K": 0.208, "600 K": 0.208}}, "dielectric_response": {"method": "Perturbation theory in r²SCAN+rVV10 by our DFT code, on one shifted k-point, with the ions' part from the harmonic modes at Γ. One soft mode can dominate that part in a cell.", "known_error": "These weren't checked against measurements, and defect levels in a quenched cell's gap can inflate them. In 99 chalcogenide cells the electronic constant was a median 6% above that of a method in VASP, and the static one 9%. In this cell, the program warned that the k-points may be too few for this response.", "electronic_dielectric_constant": 12.9, "static_dielectric_constant": 21.2, "mean_born_charges_e": {"As": -0.25, "Ge": 1.88, "Se": -1.83}}, "run_times": ["r²SCAN+rVV10 relaxation, perturbation theory with a field and Allen–Feldman sums in our DFT code (100 atoms): 1,013 s on 16 vCPUs (AMD EPYC)."]}